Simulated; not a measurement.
{"formula": "Cs2NiP2S6", "space_group": "P2_1/c", "property": "refractive index and optical absorption", "method": {"name": "r²SCAN+rVV10 by independent particles, moved to HSE06's gap, without excitons, local fields, phonons or spin–orbit coupling", "program": "dft", "known_error": "We have no test on magnets, and in our tests on 54 other crystals with direct gaps over 1.2 eV, it missed the refractive index measured below the gap by 3% on average."}, "notes": ["In a magnet one shift for all transitions is crude, and those within an ion's own shell, which colour many such crystals, are missing.", "HSE06 can open a false gap in a magnetic chalcogenide, pnictide or intermetallic compound of V, Cr, Fe, Co or Ni that is really a metal, or make a real gap far too wide: in one of our tests three times the measured one.", "The onsets share the error of HSE06's gap. In our tests on 44 magnetic insulators of 3d metals, HSE06 missed the measured gap, mostly an edge of absorption, by 0.7 eV on average, and was usually too wide.", "The remaining notes are on the crystal's structure and ground state.", "Without a U, the gap in r²SCAN+rVV10 of a compound with moments on an open d shell can be several times too narrow.", "r²SCAN+rVV10 can choose the wrong magnetic order, or give one to a crystal that really has none."], "structure": {"cell": {"a": 5.913, "b": 12.642, "c": 9.361, "beta": 125.67}, "sites": [["Cs", "4e", 0.2935, 0.1722, 0.5298], ["Ni", "2a", 0, 0, 0], ["P", "4e", 0.3306, 0.539, 0.3783], ["S", "4e", 0.0196, 0.0689, 0.7619], ["S", "4e", 0.2068, 0.658, 0.4628], ["S", "4e", 0.4827, 0.0757, 0.2386]], "relaxed_in": "r²SCAN+rVV10", "starting_structure": "a measured one from the Crystallography Open Database"}, "values": {"refractive_index_at_long_wavelengths": 2.1, "electronic_permittivity": 4.39, "refractive_index_at_589_nm": 2.17, "refractive_index_at_589_nm_by_polarisation": {"at 46° from c": 2.07, "along b": 2.11, "at 10° from a": 2.31}, "birefringence_at_long_wavelengths": 0.214, "birefringence_at_589_nm": 0.242, "abbe_number": 21, "onset_of_direct_absorption_at_1_per_μm_eV": 3.15, "onset_above_band_gap_eV": 0.11, "onset_of_direct_absorption_at_10_per_μm_eV": 3.53, "direct_absorption_at_589_nm_per_μm": 0, "efficiency_of_an_ideal_solar_cell_0.5_μm_thick_by_direct_absorption_percent": 2.3}, "ground_state": {"method": "r²SCAN+rVV10", "program": "dft", "energy_above_hull_meV_per_atom": 0, "magnetic_order": "antiferromagnetic"}, "notes_on_the_results": {"notes": ["Every transition is moved up by 1.49 eV, which makes the least direct gap 3.07 eV, as in HSE06. The band gap in HSE06 is 3.04 eV, and without phonons nothing is absorbed between the two.", "The transition across r²SCAN+rVV10's least direct gap is forbidden or nearly so: its Kane energy 2|p|²/m is under 0.01 eV. The first transition at that point whose mean Kane energy is 1 eV or more lies 2.43 eV higher.", "Some polarisation reaches 1 per μm at 3.13 eV, and at 3.51 eV all of them do, a spread of 0.38 eV. The first polarisation lies along b and the last nearly perpendicular to the ab plane, 90° apart. In between, the strongest absorption falls back to 0.08 per μm, at 3.38 eV.", "Up to 10 eV, the mean ε₂, smoothed, has peaks of 1.0 at 4.0 eV, 1.3 at 4.5 eV and 5.0 at 6.3 eV.", "Sunlight (AM1.5G) offers 1.6 mA/cm² above the band gap of 3.04 eV, of which a film 500 nm thick on a mirror, with no reflection at its front, absorbs 0.9. With only the radiative loss of a perfect absorber with that gap, a film's efficiency would be 2.3%."]}, "run_times": {"this_property": ["HSE06 single point with band energies (44 atoms, 4 k-points, bands at 8 k-points, spin-polarised): 5.9 min on 32 vCPUs (Intel Xeon).", "r²SCAN+rVV10 single point with independent-particle optics, 2 runs (44 atoms, 40 k-points, spin-polarised): 3.1 min (1 k-point for the optics, 97 empty bands) and 1.8 h (224 empty bands) on 16 vCPUs (AMD EPYC).", "Together these used 32 vCPU-hours."]}}